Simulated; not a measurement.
{"formula": "Tl2PaPuSe4", "space_group": "P2/m", "property": "Bader charges", "method": {"name": "r²SCAN+rVV10, with Bader's analysis of the density", "program": "our DFT code", "known_error": "In our tests on over 100 crystals, our DFT code's and VASP's mean charges of an element differed by 0.01 e in the median, and by about 0.3 e at most, in perchlorates, where our DFT code's match a calculation with all the electrons."}, "notes": ["A Bader charge is not an oxidation state: in a salt it's usually smaller, and in an alloy it also counts how the atoms share the space.", "Our own script averages the atoms' charges, and gives any maximum of the density on a bond between two like atoms of a non-metal or metalloid to those atoms.", "Electrons between the atoms, as in an electride, count as an atom's unless the density has a maximum there.", "The values leave out spin–orbit coupling.", "The remaining notes are on the crystal's structure and ground state.", "Few compounds of Pa have been made, so a missing competing phase is likelier than usual.", "A partly filled 5f shell has several states in r²SCAN, and a calculation can end in one that is up to 0.1 eV per atom above the lowest, with another gap and another ranking of the magnetic orders.", "The ground state's moments on protactinium and plutonium are the spins alone, without the orbital moments that spin–orbit coupling brings. The real moments on protactinium and plutonium, and their order, may be quite different, or they may vanish.", "r²SCAN puts the filled 5f levels of protactinium and plutonium too high and the empty ones too low, which can close a gap.", "r²SCAN+rVV10 can give a metal moments that are too large, or that the real one lacks, and can choose the wrong order."], "caution": "The crystal's structure or ground state is in some doubt; see the notes after the results.", "structure": {"cell": {"a": 7.272, "b": 4.184, "c": 8.139, "beta": 107.18}, "sites": [["Tl", "1a", 0, 0, 0], ["Tl", "1e", 0.5, 0.5, 0], ["Pa", "1f", 0, 0.5, 0.5], ["Pu", "1g", 0.5, 0, 0.5], ["Se", "2m", 0.2302, 0, 0.7101], ["Se", "2n", 0.2552, 0.5, 0.2886]], "relaxed_in": "r²SCAN+rVV10", "starting_structure": "a calculated one from the Alexandria database"}, "values": {"mean_charges_e": {"Tl": 0.55, "Pa": 1.97, "Pu": 1.58, "Se": -1.16}, "mean_basin_volumes_Å3": {"Tl": 31.0, "Pa": 22.1, "Pu": 22.3, "Se": 32.5}}, "ground_state": {"method": "r²SCAN+rVV10", "program": "our DFT code", "energy_above_hull_meV_per_atom": 53, "magnetic_order": "antiferromagnetic", "kind_of_order_is_decided_in_this_method": false}, "notes_on_the_results": {"notes": ["The remaining notes are on the crystal's structure and ground state.", "The magnetic order is undecided, since the lowest states are too close to rank with confidence."]}, "run_times": {"this_property": ["Our DFT code, r²SCAN+rVV10 single point with Bader charges (16 atoms, 180 k-points, spin-polarised): 5.1 min on 16 vCPUs (Intel Xeon)."]}}